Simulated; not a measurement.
{"material": "amorphous Si₇₀La₁₃Zr₁₀P₇ oxide", "nominal_atomic_percent": {"La": 4.38, "O": 66.33, "P": 2.36, "Si": 23.57, "Zr": 3.37}, "how_its_cells_were_made": "The learned potential PET-MAD-S 1.6 cooled 6 melts of about 100 atoms (starting temperature 3900 to 4300 K) at 86 to 94 K/ps, with its pressure corrected to DFT's, to 45% of their starting temperature, and then to 300 K in a few ps. VASP, in r²SCAN+rVV10 without spin, then relaxed each glass's atoms and volume at 0 K. Springs kept the hot anions from pairing. So fast a quench leaves more disorder than a real glass has, and the composition may really crystallise or unmix.", "cell": "Number 4 of 5. One cell's values scatter about the glass's.", "atoms_in_the_cell": {"La": 4, "O": 65, "P": 2, "Si": 23, "Zr": 4}, "structure": {"method": "A learned potential's quench, last relaxed in r²SCAN+rVV10 by our DFT code.", "cubic_cell_side_angstrom": 11.026, "positions_angstrom": {"La": [[7.02, 9.39, 3.0], [10.86, 4.32, 0.8], [9.63, 7.49, 5.74], [2.2, 5.27, 4.55]], "O": [[5.1, 2.33, 8.42], [10.53, 10.88, 1.29], [4.2, 0.16, 3.29], [9.55, 2.83, 5.2], [2.95, 2.36, 9.88], [2.32, 7.35, 3.72], [2.07, 1.42, 3.0], [8.41, 5.94, 1.4], [9.87, 7.25, 8.18], [4.08, 5.16, 2.51], [7.04, 5.14, 8.19], [8.4, 9.84, 5.1], [4.47, 0.19, 9.78], [0.15, 8.15, 2.42], [10.88, 2.85, 10.14], [3.49, 4.44, 8.25], [9.59, 2.22, 1.46], [6.42, 3.42, 6.08], [5.33, 8.42, 10.13], [1.32, 2.72, 5.15], [0.78, 0.47, 6.12], [5.16, 9.31, 7.67], [3.02, 10.24, 5.54], [0.08, 2.55, 7.54], [0.72, 9.14, 4.84], [2.9, 0.45, 0.79], [0.71, 3.67, 2.91], [3.75, 7.08, 0.74], [8.55, 8.64, 0.99], [10.63, 1.17, 3.5], [1.19, 9.33, 7.41], [9.41, 5.14, 9.47], [6.34, 7.19, 1.1], [7.07, 0.69, 9.31], [4.89, 3.29, 4.03], [8.7, 2.97, 8.52], [7.27, 4.1, 10.51], [6.94, 1.55, 4.31], [2.95, 8.75, 9.22], [7.94, 0.77, 6.83], [10.38, 6.96, 10.73], [9.06, 4.63, 3.36], [7.2, 7.48, 6.31], [6.54, 5.46, 3.67], [2.03, 5.07, 0.77], [8.56, 0.26, 2.76], [1.89, 0.11, 9.3], [5.65, 2.13, 10.97], [4.37, 6.86, 8.2], [8.04, 7.12, 9.97], [5.12, 9.31, 1.66], [2.68, 2.13, 7.27], [8.18, 9.65, 8.14], [4.75, 1.22, 5.65], [6.28, 3.74, 1.84], [4.65, 4.66, 0.03], [8.54, 5.28, 5.78], [4.52, 5.49, 6.0], [0.48, 9.17, 10.04], [9.73, 0.7, 8.88], [5.62, 9.83, 4.96], [10.88, 5.41, 5.06], [2.06, 9.82, 2.61], [8.33, 7.31, 3.64], [2.13, 6.11, 6.7]], "P": [[9.5, 6.7, 9.5], [9.79, 0.91, 2.12]], "Si": [[8.01, 4.29, 9.1], [1.6, 9.57, 8.98], [3.55, 5.78, 7.32], [3.54, 5.48, 0.94], [5.63, 1.3, 9.57], [8.28, 0.22, 8.33], [4.38, 10.87, 4.88], [5.43, 4.41, 3.02], [8.06, 5.85, 3.03], [9.61, 4.41, 4.91], [1.22, 1.97, 6.6], [10.17, 2.29, 8.86], [1.39, 8.57, 3.39], [3.02, 0.77, 10.25], [5.01, 8.09, 0.65], [3.54, 2.86, 8.44], [7.84, 7.23, 0.57], [0.89, 2.28, 3.62], [4.46, 8.38, 8.77], [1.48, 10.04, 5.99], [2.86, 0.17, 2.37], [5.77, 2.37, 5.09], [5.93, 3.67, 0.27]], "Zr": [[6.56, 5.42, 6.32], [10.57, 8.91, 0.72], [8.67, 0.97, 4.97], [6.87, 9.36, 6.62]]}}, "density": {"method": "The volume that VASP's r²SCAN+rVV10 gave after the learned potential's quench.", "known_error": "It was 4% from the measured density (root mean square) in 45 oxide glasses and dense films.", "g_per_cm3": 3.31}, "thermal_conductivity": {"method": "Calculated by the harmonic theory of Allen and Feldman, in r²SCAN+rVV10 without spin, by our plane-wave PAW DFT code. That relaxed the cell's atoms again at its volume, to 0.003 eV/Å, and found its force constants by perturbation theory, at 500 eV and Γ. They were interpolated to 4×4×4 wavevectors, with the long-ranged forces of the Born charges. A mode's diffusivity sums its couplings to the others by the heat flux, and we gave that sum's delta function a Gaussian's standard deviation of 1.4 meV, which is four spacings of the lower half of the modes. The modes have Bose–Einstein statistics, and the structure is frozen at every temperature. Anharmonicity, the long free paths of sound waves, any electrons' heat and a film's interfaces are left out.", "known_error": "It usually reads low, and it failed its check on films. For about 55 bulk oxide glasses at room temperature, it gave a median 0.8 of the measured value, and 0.65 to 1.1 for eight in ten. About a quarter of those were measured as diffusivities, which we multiplied by our own heat capacities. For 19 oxide and nitride films the median was 0.8 too, but that range was 0.5 to 1.6, and it predicted the changes between one laboratory's films no better than assuming none. In–Zn and In–Ga–Zn oxides read 0.45 to 0.75, and no oxide of Hf or Zr could be checked. Other temperatures are nearly unchecked, and the cold values can be much lower still, as Si₃N₄'s was at 100 K.", "at_300_k_w_per_m_k": 0.749, "along_x_y_and_z_at_300_k_w_per_m_k": [0.66, 0.725, 0.862], "by_temperature_w_per_m_k": {"100 K": 0.393, "150 K": 0.532, "200 K": 0.628, "250 K": 0.697, "300 K": 0.749, "400 K": 0.822, "500 K": 0.868, "600 K": 0.899}}, "dielectric_response": {"method": "Perturbation theory in r²SCAN+rVV10 by our DFT code, on a shifted 2×2×2 mesh, with the ions' part from the harmonic modes at Γ. One soft mode can dominate that part in a cell.", "known_error": "These weren't themselves checked against measurements. In 356 oxide cells both constants were a median 2% above those of a method in VASP, whose static constant erred by about 25% against measured oxides. That one was 1.6 to 1.8 times too high for five of nine films with much La or Zr, and only 0.4 to 0.6 of the four highest measured constants, those of Nb₂O₅, SrTa₂O₆, LaLuO₃ and a bismuth borate.", "electronic_dielectric_constant": 2.74, "static_dielectric_constant": 7.48, "mean_born_charges_e": {"La": 3.96, "O": -1.83, "P": 3.59, "Si": 3.37, "Zr": 4.56}}, "notes_on_the_results": {"remarks": ["One melt gave no relaxation. The relaxation stalled."]}, "run_times": ["r²SCAN+rVV10 relaxation, perturbation theory with a field and Allen–Feldman sums in our DFT code (98 atoms): 402 s on 16 vCPUs (AMD EPYC)."]}